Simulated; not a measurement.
{"formula": "RbErS2", "space_group": "R-3m", "property": "dielectric response", "method": {"name": "r²SCAN perturbation theory for the field, and r²SCAN+rVV10 finite displacements for the vibrations, at 0 K", "program": "our DFT code", "known_error": "In our tests against measurements, in r²SCAN, electronic permittivities of main-group and closed-shell compounds were typically 4% too high (65 crystals), and static ones under 20 were 4% off (85, mostly measured at room temperature), but no tested crystal had 4f in the core without being an oxide."}, "notes": ["The indices and the reflectance, at normal incidence, hold well below the gap and above the vibrations, and the polarisability is by Clausius and Mossotti's relation. A single permittivity is a mean over directions, and the single index and the reflectance follow from the mean electronic permittivity. The principal indices are listed lowest first, and the birefringence is their spread.", "Tensors have x along a and y in the plane of a and b, and a Born tensor is that of the atom at its site's listed position, with a row for each direction of the field.", "The listed frequencies are harmonic, at Γ and transverse, with each degenerate set given once. Stability away from Γ wasn't calculated.", "The remaining notes are on the crystal's structure and ground state.", "Er is calculated as trivalent, with its 4f electrons held in the core, so their moment and levels are left out. Its PAW file is pslibrary's, regenerated with an added f projector that was set by agreement with VASP.", "The gap in r²SCAN+rVV10 is usually too narrow, but the 4f levels that are left out, above all Pr's and Tb's, can really lie inside a wide gap, and make the real one narrower still."], "values": {"static_permittivity": 10.8, "electronic_permittivity": 4.49, "ionic_permittivity": 6.29, "refractive_index": 2.12, "principal_refractive_indices": [1.979, 2.185, 2.185], "birefringence": 0.206, "reflectance_below_the_gap": 0.129, "electronic_polarisability_Å3_per_formula_unit": 13.5, "static_permittivity_tensor": [[12.6, 0, 0], [0, 12.6, 0], [0, 0, 7.22]], "electronic_permittivity_tensor": [[4.77, 0, 0], [0, 4.77, 0], [0, 0, 3.92]], "born_charges_e": [{"site": "Rb", "mean": 1.29, "tensor": [[1.03, 0, 0], [0, 1.03, 0], [0, 0, 1.83]]}, {"site": "Er", "mean": 3.44, "tensor": [[4.2, 0, 0], [0, 4.2, 0], [0, 0, 1.92]]}, {"site": "S", "mean": -2.37, "tensor": [[-2.61, 0, 0], [0, -2.61, 0], [0, 0, -1.88]]}], "infrared_active_frequencies_cm-1": [75, 127, 181, 245], "permittivity_that_each_adds": [0.0, 0.51, 5.19, 0.59], "other_optical_frequencies_cm-1": [220, 285], "highest_polar_longitudinal_frequency_cm-1": 300}, "structure": {"cell": {"a": 3.998, "c": 22.811}, "sites": [["Rb", "3a", 0, 0, 0], ["Er", "3b", 0, 0, 0.5], ["S", "6c", 0, 0, 0.2307]], "relaxed_in": "r²SCAN+rVV10", "starting_structure": "a measured one from the Crystallography Open Database"}, "ground_state": {"method": "r²SCAN+rVV10", "program": "our DFT code", "energy_above_hull_meV_per_atom": 0, "magnetic_order_without_4f_moments": "none"}, "notes_on_the_results": {"notes": ["Of the 6.29 that the ions add to the mean permittivity, 5.19 comes from the vibration at 181 cm⁻¹ (kinetic energy 78% S and 19% Er), 0.59 from that at 245 cm⁻¹ (72% S and 28% Er) and 0.51 from that at 127 cm⁻¹ (73% Rb and 20% Er). The polar vibrations' mean frequency, weighted by what each adds and taken over inverse squares, is 177 cm⁻¹.", "The lowest optical vibration's kinetic energy is 71% Rb and 28% Er, and the highest one's 100% S.", "The structure's symmetry forbids piezoelectricity."]}, "run_times": {"this_property": ["Our DFT code, r²SCAN+rVV10 finite-difference Γ-point phonons with their ground state (4 atoms, 100 k-points): 3.6 min on 4 vCPUs (AMD EPYC).", "Our DFT code, r²SCAN DFPT permittivity and Born charges with their ground state (4 atoms, 100 k-points, 240-point k-mesh for the field's response in a reduced basis, 1,920-point k-mesh for the sum of the electric susceptibility): 75 s on 4 vCPUs (Intel Xeon 6975P-C).", "Together these used 20 vCPU-minutes."]}}